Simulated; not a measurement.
{"formula": "TiVCrMn", "space_group": "P4mm", "property": "magnetocrystalline anisotropy and orbital moments", "method": {"name": "r²SCAN with spin–orbit coupling, in the projected form, by second variation, summed by tetrahedra", "program": "dft", "known_error": "On 20 ferromagnetic metals in our tests, given their measured structures and orders, it had the measured easy direction for 16 and the anisotropy constant within a factor of two for 10, but another order can reverse its sign. r²SCAN has no unique form for spins that can tilt. On 60 random magnets with small cells, in the DFT code but with smearing, older PAW data and coarser k-meshes, the spin–orbit part in its multicollinear form, which we trust less, differed from the projected form's by a median of 21%, and had the other sign for 6. In the projected form, second variation came within 10% of self-consistent runs for 56 of the 58 of those that had both."}, "notes": ["In the calculated order, spins are opposed in all of the Cr–V pairs at 2.56 Å and in all of the Mn–V pairs at 2.57 Å. The real crystal's pattern can be another.", "The anisotropy is for 0 K, and includes the dipolar energy. We haven't tested the orbital moments against measurements.", "The remaining notes are on the crystal's structure and ground state.", "r²SCAN puts the magnetic metals Cr, Fe and Co too low in energy beside many of their compounds, so one that has been made can seem unstable, most of all where that element is among its competing phases.", "r²SCAN can give a metal moments that are too large, or that the real one lacks, and can choose the wrong order."], "values": {"anisotropy_constant_MJ_per_m3": -0.15, "anisotropy_energy_meV_per_magnetic_atom": -0.018, "easy_plane_at_right_angles_to": "c", "direction_is_clear_of_the_k_point_error": true, "field_that_turns_it_out_of_the_plane_T": 0.9, "spin_magnetisation_T": 0.43, "orbital_moments_μB": {"spins along c": {"Ti": -0.004, "V": -0.021, "Cr": -0.009, "Mn": 0.01}, "spins along a": {"Ti": -0.006, "V": -0.021, "Cr": -0.01, "Mn": 0.009}}}, "structure": {"cell": {"a": 3.018, "c": 6.095}, "sites": [["Ti", "1a", 0, 0, 0], ["V", "1a", 0, 0, 0.5051], ["Cr", "1b", 0.5, 0.5, 0.7368], ["Mn", "1b", 0.5, 0.5, 0.2698]], "relaxed_in": "r²SCAN", "starting_structure": "a calculated one from the Alexandria database"}, "ground_state": {"method": "r²SCAN", "program": "dft", "energy_above_hull_meV_per_atom": 51, "magnetic_order": "ferrimagnetic"}, "notes_on_the_results": {"notes": ["Spin–orbit coupling is added to the collinear state by second variation. In r²SCAN the spin moments within atomic spheres are Ti −0.67, V −1.70, Cr 2.04, Mn 2.76 μB. The magnetic atoms are taken to be those of V, Cr and Mn.", "The spins lie in the plane at right angles to c. Along c they cost 0.0176 meV per magnetic atom more, so K = −0.153 MJ/m³, to within about 0.019 from the k-points and how they are summed.", "In meV per magnetic atom, the energy along a less that along c is made of −0.0170 from spin–orbit coupling in second variation with smearing, −0.0010 from removing the smearing and +0.0004 from the dipolar fields between the atoms (without a sample's shape). Half the change in each element's spin–orbit energy is Ti +0.0028, V −0.0026, Cr −0.0040, Mn −0.0133. That splits what two elements cause together equally between them, and would add up to the first part if second order were exact.", "Orbital moments are means over a site's atoms, projected on orthogonalised (Löwdin) atomic orbitals, in second variation, and positive where parallel to the atom's spin.", "As a magnet it has no easy axis, and so no magnetic hardness.", "The dipolar part is summed over the spin density of the run without spin–orbit coupling. It leaves out each atom's field on itself, taking an atom to be all the points that lie nearest to it. With touching spheres as the atoms, it would be +0.0012 meV per magnetic atom, in place of +0.0004.", "In its projected form, r²SCAN sees the spin density only along the direction that is being tested, so a tilt of the spins away from that direction has no exchange field.", "The finest k-mesh has 6,912 points. The directions' energies are summed on it by tetrahedra, which have no smearing but converge more slowly with the k-mesh. The density, the spin and orbital moments and the elements' shares have a Gaussian smearing of 0.1 eV. The PAW data and the cutoff, of 528 eV, are the defaults of the DFT code."]}, "run_times": {"this_property": ["r²SCAN single point (4 atoms, 864 k-points, spin-polarised): 17 s on 4 vCPUs (Intel Xeon).", "NumPy and SciPy, dipolar sum over the spin density: 2 s on 4 vCPUs (Intel Xeon).", "r²SCAN single point with force-theorem magnetic anisotropy, continued from the converged state (4 atoms, 864 k-points, 6,912-point k-mesh for the non-self-consistent bands, spin-polarised): 2.0 min on 4 vCPUs (Intel Xeon).", "Together these used 9.3 vCPU-minutes."]}}